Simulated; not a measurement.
{"formula": "LaScIr", "space_group": "P4/nmm", "property": "plasma frequency and Fermi velocity", "method": {"name": "r²SCAN", "program": "The DFT code and BoltzTraP2 26.3.1", "known_error": "In our tests on 28 metals, its plasma frequencies missed the measured ones by 13% in the median and were mostly too high, most of all in the magnets Fe and FeSn, at 1.7 and 2.6 times the measured."}, "notes": ["BoltzTraP2 interpolated the bands from 356 irreducible k-points. The sums over the Fermi surface are at 300 K, without spin–orbit coupling. The plasma frequency is Drude's, unscreened. All electrons are taken to have one mean free path λ, which isn't calculated. Correlations that make electrons heavier are left out."], "caution": "The crystal's structure or ground state is in some doubt; see the notes after the results.", "structure": {"origin_choice": 2, "cell": {"a": 4.625, "c": 6.686}, "sites": [["La", "2c", 0.25, 0.25, 0.3733], ["Sc", "2a", 0.75, 0.25, 0], ["Ir", "2c", 0.25, 0.25, 0.7767]], "relaxed_in": "r²SCAN", "starting_structure": "a calculated one from the Alexandria database"}, "values": {"plasma_frequency_eV": 4.23, "rms_fermi_velocity_1e5_m_per_s": 3.85, "resistivity_times_mean_free_path_1e-16_ohm_m2": 11.2, "lowest_plasma_frequency_eV": 3.78, "highest_plasma_frequency_eV": 5.01, "resistivity_times_mean_free_path_along_best_axis_1e-16_ohm_m2": 8.5, "resistivity_times_mean_free_path_along_worst_axis_1e-16_ohm_m2": 13.3}, "ground_state": {"method": "r²SCAN", "program": "dft", "energy_above_hull_meV_per_atom": 8, "magnetic_order": "none"}, "notes_on_the_results": {"notes": ["The plasma frequency is 3.78 eV in the ab plane and 5.01 along c, with a root mean square of 4.23. On their own k-mesh, these sums have 1.10 states per eV and atom at the Fermi level.", "The resistivity times λ is 13.3 × 10⁻¹⁶ Ω m² in the ab plane and 8.50 along c, with a harmonic mean of 11.2.", "The remaining notes are on the crystal's structure and ground state.", "Another structure of this formula, one built by analogy with a form of LaIrIn, in space group Pnma, lies 7 meV per atom below the crystal."]}, "run_times": {"this_property": ["r²SCAN single point with band energies, 2 runs (6 atoms, 294 k-points): 19 s (bands at 60 k-points) and 25 s (bands at 144 k-points) on 4 vCPUs (AMD EPYC).", "r²SCAN single point with band energies, 3 runs (6 atoms, 294 k-points): from 10 s (bands at 356 k-points) to 13 s (bands at 320 k-points) on 16 vCPUs (AMD EPYC), summing to 36 s.", "BoltzTraP2, band interpolation and Boltzmann transport, 3 runs (6 atoms, 6 bands): from 4 s (60 irreducible k-points) to 5 s (356 irreducible k-points) on 4 vCPUs (AMD EPYC), summing to 13 s.", "Together these used 13 vCPU-minutes."]}}